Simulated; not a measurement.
{"formula": "YScGa", "space_group": "P-62m", "property": "relaxed structure and formation energy", "method": {"name": "r²SCAN", "program": "dft", "known_error": "On alloys and other crystals with few anions or none in our tests, it missed measured formation enthalpies by 0.05 eV per atom and volumes by 1.5% on average. Its competing phases and elements may have used any of our builds. Put on one zero, their energies agreed within 0.13 meV per atom in nine of ten, but about one magnetic run in fifty ended in another state."}, "notes": ["A learned potential took the relaxation's first steps, and DFT finished it. No distortion of lower symmetry was looked for, except any that an order of spins or orbitals brings, so the crystal may be unstable against one.", "The hull is built from a list of measured and predicted phases of these elements, in the same method. Most of those were relaxed by a learned potential and then loosely by DFT, which in a few left the potential's cell as it was.", "In our tests the cohesive energies of 22 transition metals missed by 0.4 eV per atom on average, and a compound carries its elements' errors in proportion.", "The states at the Fermi level are averaged over about 0.1 eV.", "A label such as Ga1 counts that element's sites, in the structure's order.", "The formation energy is relative to hcp Y (ferromagnetic in r²SCAN, unlike the real metal; the moments lower that metal by about 40 meV per Y atom), hcp Sc (ferromagnetic in r²SCAN, unlike the real metal; the moments lower that metal by about 40 meV per Sc atom) and α-Ga.", "r²SCAN can give a metal moments that are too large, or that the real one lacks, and can choose the wrong order."], "structure": {"cell": {"a": 7.718, "c": 4.173}, "sites": [["Y", "3f", 0.4062, 0, 0], ["Sc", "3g", 0.7478, 0, 0.5], ["Ga", "1a", 0, 0, 0], ["Ga", "2d", "1/3", "2/3", 0.5]], "relaxed_in": "r²SCAN", "before_relaxation": {"source": "a calculated one from the Alexandria database", "space_group": "P-62m", "cell": {"a": 7.692, "c": 4.22}, "sites": [["Y", "3f", 0.4071, 0, 0], ["Sc", "3g", 0.7467, 0, 0.5], ["Ga", "1a", 0, 0, 0], ["Ga", "2d", "1/3", "2/3", 0.5]]}}, "values": {"formation_energy_eV_per_atom": -0.571, "energy_above_hull_meV_per_atom": 0, "cohesive_energy_eV_per_atom": 4.23, "band_gap_eV": 0.0, "states_at_fermi_level_per_eV_per_atom": 0.53, "unenhanced_sommerfeld_coefficient_mJ_per_K2_per_mol_of_atoms": 1.25, "density_g_per_cm3": 4.71, "volume_Å3_per_atom": 23.92, "magnetic_order": "ferromagnetic", "kind_of_order_is_decided_in_this_method": true, "net_moment_μB_per_formula_unit": 1.17, "dimensions_of_bonding": 3, "is_polar": false, "nearest_neighbours_Å": {"Sc–Ga": 2.85, "Y–Ga": 3.13}, "neighbours": {"Y": "5 Ga (1 at 3.13 and 4 at 3.14 Å) and 6 Sc (2 at 3.36 and 4 at 3.44 Å)", "Sc": "4 Ga (2 at 2.85 and 2 at 2.94 Å), 6 Y (2 at 3.36 and 4 at 3.44 Å) and 2 Sc at 3.37 Å", "Ga1": "6 Sc at 2.85 Å and 3 Y at 3.13 Å", "Ga2": "3 Sc at 2.94 Å and 6 Y at 3.14 Å"}, "lowest_mixture_of_other_formulas": [{"formula": "Y3Ga2", "space_group": "I4/mcm", "share_of_atoms": 0.556, "formation_energy_eV_per_atom": -0.653, "structure_is_from": "the Materials Project"}, {"formula": "Sc2Ga", "space_group": "P6_3/mmc", "share_of_atoms": 0.333, "formation_energy_eV_per_atom": -0.543, "structure_is_by_analogy": true}, {"formula": "Sc", "share_of_atoms": 0.111}], "energy_above_that_mixture_meV_per_atom": -27}, "notes_on_the_results": {"notes": ["Another structure of this formula, one built by analogy with a form of YNiGa, in space group Pnma, lies 5 meV per atom below the crystal, which counts as a tie, and has nearly the same volume."]}, "run_times": {"relaxation_and_ground_state": ["The learned potential PET-MAD, first guess at the structure, which DFT may not use (9 atoms): 11 s on 4 vCPUs (AMD EPYC).", "r²SCAN single point, 7 runs (9 atoms): from 12 s (250 k-points, light settings) to 56 s (576 k-points, spin-polarised) on 4 vCPUs (AMD EPYC), summing to 3.5 min.", "r²SCAN single point, 5 runs (spin-polarised): from 16 s (9 atoms, 588 k-points) to 54 s (18 atoms, 288 k-points) on 16 vCPUs (AMD EPYC), summing to 2.4 min.", "r²SCAN relaxation, 2 runs (spin-polarised): 20 s (9 atoms, 225 k-points, 6 steps) and 84 s (18 atoms, 288 k-points, 4 steps) on 16 vCPUs (AMD EPYC).", "r²SCAN single point (9 atoms, 250 k-points, spin-polarised, light settings): 3.0 min on 4 vCPUs (AMD EPYC).", "r²SCAN single point with band energies (9 atoms, 576 k-points, bands at 120 k-points, spin-polarised): 31 s on 16 vCPUs (AMD EPYC).", "Together these used 1.7 vCPU-hours."]}}